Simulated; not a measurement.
{"formula": "La2BiO5", "space_group": "P2_1/c", "property": "orbital make-up of the electronic states", "method": {"name": "r²SCAN, with Löwdin's projections of the states", "program": "our DFT code", "known_error": "In our tests on 61 crystals, our DFT code and VASP agreed within 0.05 eV on a centre and 1 point on a share nine times in ten, but another choice of orbitals often changes a share by 10 to 60% of itself, and typically moves a centre by 0.1 eV, or by 0.3 for an early metal's d and 0.7 for a metal's p."}, "notes": ["Our DFT code projects the states on free atoms' orbitals, made orthogonal by Löwdin's method, and our own script averages over energy, so counts and shares are approximate.", "A shell's centre is the mean energy of the middle 80% of its filled states, over all its element's atoms, and its marks are the means around their 10% and 90% points. Its count includes its share of the bonds, so a formally empty shell has one too.", "What a shell has below the lowest energy that is counted, as in the 2s bands of N, O and F, is left out, so its count can be short.", "Energies are from the Fermi level, and states are counted down to −12 eV, or −17 for Bi 6s. A shell may have gaps between its marks, so its centre is a mean and needn't be a level. Weight in a distant band can pull a mark far out, and the centre too.", "Densities of states are of both spins, and are converged to about 5%, except beside narrow peaks and in dips. Those at the Fermi level are averaged over about 0.1 eV, so beside a steep edge they take in its tail.", "The rest of the states lies in shells that aren't named, such as most elements' outer s, or in no orbital, as between the atoms. Most metals' empty p shells aren't projected on, so their neighbours' counts and shares take in part of that weight.", "The d shell of La is wide enough to take in part of the neighbours' states, so its weight in the filled states and at the Fermi level can be too high.", "The f shell of La is empty in the free atom, so its count is mixed in from other states, and its weight in the filled states and at the Fermi level depends much on the projection.", "These states are calculated without spin–orbit coupling, which would split Bi 6p."], "caution": "The crystal's structure or ground state is in some doubt; see the notes after the results.", "values": {"filled_shells": {"La 5d": {"electrons_per_atom": 1.1, "centre_eV": -3.06, "lower_mark_eV": -4.6, "upper_mark_eV": -1.9}, "La 4f": {"electrons_per_atom": 0.2, "centre_eV": -2.14, "lower_mark_eV": -3.6, "upper_mark_eV": -1.4}, "Bi 6s": {"electrons_per_atom": 1.4, "centre_eV": -9.06, "lower_mark_eV": -10.8, "upper_mark_eV": -1.6}, "Bi 6p": {"electrons_per_atom": 1.3, "centre_eV": -4.48, "lower_mark_eV": -5.4, "upper_mark_eV": -2.5}, "O 2p": {"electrons_per_atom": 4.8, "centre_eV": -2.67, "lower_mark_eV": -4.6, "upper_mark_eV": -1.5}}, "states_at_the_fermi_level_per_eV_per_atom": 0.057, "mean_states_per_eV_per_atom_in_ranges_from_the_fermi_level": {"−1.5 to 0 eV": 0.19, "−0.3 to 0 eV": 0.13, "0 to 0.3 eV": 0.17, "0 to 1.5 eV": 0.083}, "shares_at_the_fermi_level_percent": {"O 2p": 66, "Bi 6s": 20, "Bi 6p": 5, "La 5d": 3, "La 4f": 1, "the rest": 4}, "states_at_the_fermi_level_per_eV_per_atom_of_its_element": {"La 5d": 0.008, "La 4f": 0.003, "Bi 6s": 0.092, "Bi 6p": 0.021, "O 2p": 0.06}}, "structure": {"cell": {"a": 9.864, "b": 7.71, "c": 7.077, "beta": 106.83}, "sites": [["La", "4e", 0.0169, 0.1279, 0.24], ["La", "4e", 0.3573, 0.1294, 0.051], ["Bi", "4e", 0.3197, 0.6078, 0.0621], ["O", "4e", 0.0993, 0.626, 0.984], ["O", "4e", 0.1082, 0.1159, 0.9406], ["O", "4e", 0.2825, 0.1, 0.3512], ["O", "4e", 0.3287, 0.6787, 0.3731], ["O", "4e", 0.4472, 0.1052, 0.7547]], "relaxed_in": "r²SCAN", "starting_structure": "a calculated one from the Alexandria database"}, "ground_state": {"method": "r²SCAN", "program": "our DFT code", "energy_above_hull_meV_per_atom": 82, "magnetic_order": "none"}, "notes_on_the_results": {"notes": ["Within 1.5 eV of the Fermi level the density of states, per eV and atom and averaged over about 0.1 eV, is highest (1.17) at the lower end of that range. Within 1.5 eV of the Fermi level it is lowest (0.000) at the upper end of that range.", "The remaining notes are on the crystal's structure and ground state.", "The ground state's bands, in r²SCAN, touch or overlap only slightly, and that functional can close a real gap."]}, "run_times": {"this_property": ["Our DFT code, r²SCAN single point with density of states (32 atoms, 120 k-points, 630-point k-mesh for the density of states): 2.9 min on 16 vCPUs (AMD EPYC)."]}}